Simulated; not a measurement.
{"property": "binding of a point defect to a dislocation", "host": "SiC", "host_structure": "zinc-blende", "dislocation": "90° Shockley partial", "burgers_vector": "1/6⟨112⟩, 1.78 Å long", "line": "⟨110⟩", "glide_plane": "{111}", "core": "Si core", "form": "glide set, with the double-period reconstruction", "defect": "C vacancy", "series": ["Substitutes for C, and its vacancy, at the 90° Shockley partial (Si core; double period) in 3C-SiC, by defect", "C vacancy at the dislocations of 3C-SiC, by dislocation"], "definition": "The defect's energy in the perfect crystal less that at its best place found at the core, each over the same cell without it, so that a positive value means attraction. The defect is defined by the atoms added and removed, and may take any shape. The main value has the Fermi level at the middle of each method's own gap, and on each side the charge that HSE06 makes stable there, among those found. The cores' own bands keep their filling.", "cell": "A periodic cell of 576 atoms, 12.3 Å long along the line, has two straight dislocations of opposite sign, joined by a ribbon of intrinsic stacking fault. Each lies 15 Å from the nearest other, and the cell was strained to cancel its mean stress, except along the line. The two cores are chemically unlike. One dislocation takes the defect.", "method": "Plane-wave PAW DFT in our DFT code, at 0 K, with no vibrations or spin–orbit coupling. Every run has a cutoff of 330 eV (the middle of its fade, and below the program's default for many elements) and Gaussian smearing of 0.01 eV. r²SCAN relaxed the structures, at its own lattice. The values in HSE06 and a dielectric-dependent r²SCAN hybrid (15.3% exact exchange, which is 1/ε∞ in r²SCAN) are single points on those. Each supercell's energy follows our DFT code's search for lower electronic states, magnetic ones included. The reference is a perfect supercell of 576 atoms with the same length along the line. Forces are under 0.02 eV/Å, at the k-point (¼, ¼, ¼). Charged cells have Kumagai and Oba's correction, with r²SCAN's static permittivity (a mean of 9.8), and the two cells are aligned by the potential at the atoms farthest from the cores. A charge counts only where our own test finds its carriers bound to the defect, and not spread through the cell or along a core. A carrier that only a hybrid's own relaxation would trap is missed.", "search": "At the core the learned potential PET-MAD made 66 relaxations, from unlike sites and from random leaps. At each charge of the main search another learned potential relaxed 46 starts. In 172 more in all, a neighbour had filled the vacancy. DFT relaxed 17 structures: the lowest of those and some sites picked for their strain or bonding, and at other charges its own lowest and some with a bond opened. The perfect crystal was searched likewise, with 6 in DFT.", "known_errors": "This kind of calculation missed its small check against measurements. In Si, r²SCAN binds neutral O 44% and neutral B 90% more strongly than measured, and neutral Au 53% more weakly, though measurements average over sites. A weaker check of sites, mostly against images of nitride alloys, passed with 9 of 10: in eight cases in GaN, AlN and diamond (four from one experiment) r²SCAN puts the solute on the observed side of the core, as its size alone would, and in GaN it picks the dislocation that gathers more Al, but not the one that gathers more Mg. Binding energies in other hosts, and the charge levels, are unchecked. In 15 repeats, a cell with 1.8 times the atoms changed r²SCAN's binding by 0.025 eV (3%) on average, and by up to 0.08 eV (20%) for a charged dopant in GaAs. In 5, a longer line changed it by 0.016 eV (1%) on average. In 29 random cases, two searches from different seeds, one twice as wide and neither with exchanges of atoms, gave main values within 0.05 eV in 25. For a vacancy and an interstitial in SiC they differed by 0.6 and 0.7 eV (19 and 66%). In 6 cases the energy at some charge differed by over 0.1 eV, so the other charges and the levels are less sure. On 67 bindings in 14 semiconductors, r²SCAN in VASP differed by 0.024 eV (2%) on average, and at most by 0.18 eV (43%), for Cu in InP. That leaves out five in which VASP ended in another spin state, and those in which it gave no value. In 58 tests of r²SCAN, PBEsol and RPBE on small cells, these settings gave forces within 0.5% of those at 600 eV with the default cores.", "charge": {"at_the_core": 2, "in_the_perfect_crystal": 2}, "binding_energy_eV": {"r²SCAN": 1.37, "HSE06": 1.3, "dielectric-dependent r²SCAN hybrid": 1.36}, "agreement": "All find attraction. They span 0.07 eV, or 5% of their mean size.", "by_charge": {"+3": {"r²SCAN at the core": "2 Si at 1.62–1.90 Å from the defect's middle, 1.0 μB, but not stable while the clean core is neutral, so the core itself may hold these carriers", "r²SCAN in the perfect crystal": "not calculated"}, "+2": {"r²SCAN at the core": "2 Si at 1.64–1.90 Å from the defect's middle, 0.0 μB", "r²SCAN in the perfect crystal": "4 Si at 2.01–2.02 Å from the defect's middle, 0.0 μB", "binding_eV": {"r²SCAN": 1.37, "HSE06": 1.3}}, "+1": {"r²SCAN at the core": "4 Si at 1.60–2.05 Å from the defect's middle, 1.0 μB", "r²SCAN in the perfect crystal": "4 Si at 1.93–1.94 Å from the defect's middle, 1.0 μB", "binding_eV": {"r²SCAN": 1.99, "HSE06": 1.92}}, "0": {"r²SCAN at the core": "4 Si at 1.58–1.97 Å from the defect's middle, 0.0 μB", "r²SCAN in the perfect crystal": "4 Si at 1.84–1.86 Å from the defect's middle, 0.0 μB", "binding_eV": {"r²SCAN": 2.6, "HSE06": 2.52}}, "−1": {"r²SCAN at the core": "4 Si at 1.51–1.92 Å from the defect's middle, 1.0 μB, but not stable while the clean core is neutral, so the core itself may hold these carriers", "r²SCAN in the perfect crystal": "leaves electrons in a band"}, "−2": {"r²SCAN at the core": "4 Si at 1.51–1.84 Å from the defect's middle, 0.0 μB, but not stable while the clean core is neutral, so the core itself may hold these carriers", "r²SCAN in the perfect crystal": "4 Si at 1.28–1.88 Å from the defect's middle, 0.0 μB, and metastable, as freeing carriers to a band gains 1.27 eV"}}, "charge_levels": {"about": "Transitions between the charges that count, in eV above the perfect crystal's valence edge, so with no shallow, hydrogen-like ones. HSE06 has only the charges that r²SCAN makes stable in or near its gap, at the core or in the crystal. The core's are given only within the window in which the clean core stays neutral, as judged by the clean array's bands and by opening a bond to trap two carriers.", "r²SCAN": {"crystal's_gap": 1.72, "in_the_perfect_crystal": {"+2/+1": 1.31, "+1/0": 1.53}, "window": [0.52, 1.72], "at_the_core": {"+2/+1": 0.69, "+1/0": 0.91}, "binding_eV_with_the_Fermi_level_at_the_window's_ends": [1.37, 2.6]}, "HSE06": {"crystal's_gap": 2.23, "in_the_perfect_crystal": {"+2/+1": 1.75, "+1/0": 1.82}, "window": [0.64, 2.23], "at_the_core": {"+2/+1": 1.13, "+1/0": 1.22}, "binding_eV_with_the_Fermi_level_at_the_window's_ends": [1.3, 2.52]}}, "by_place": {"about": "r²SCAN's binding at each unlike place that it relaxed, with the charge 0 there and in the perfect crystal.", "columns": ["x from the core's middle (Å)", "y", "the clean site's volume (% over the crystal's)", "nearest atoms", "binding (eV)"], "rows": [[-0.9, 0.0, 2.5, "4 Si at 1.58–1.97 Å from the defect's middle", 2.6], [0.4, 0.0, 0.9, "4 Si at 1.54–1.98 Å from the defect's middle", 2.52], [3.0, 0.0, -3.5, "4 Si at 1.68–1.92 Å from the defect's middle", 2.19], [-8.4, -7.6, 0.3, "4 Si at 1.84–1.86 Å from the defect's middle", 0.06, "between the dislocations"]]}, "structures_in_r²SCAN": {"about": "Of the main states. Atoms are given in Å from the middle of the defect, with z along the line, and at the core y normal to {111}. The crystal's nearest neighbours are 1.89 Å apart.", "clean_core": {"period_ang": 6.16, "in_6.16_ang_of_line": {"rings_of_3_4_5_or_7_atoms": {"5": 4, "7": 8}, "atoms_without_their_four_usual_neighbours": {"Si bonded to 3 C and 1 Si": 4}}, "shortest_and_longest_bonds_ang": {"Si–C": [1.84, 2.04], "Si–Si": [2.34, 2.34]}, "least_and_greatest_bond_angle_deg": [94, 134]}, "at_the_core": {"ang_from_the_core's_middle": 0.4, "side": "level with its middle", "clean_site's_Voronoi_volume_percent_over_the_crystal's": 0.9, "clean_site's_neighbours": {"Si": 4}, "electron's_potential_energy_at_the_clean_site_over_the_far_atoms'_eV": -0.18, "nearest_atoms": "2 Si at 1.64–1.90 Å from the defect's middle", "ang_off_its_site": 0.0, "host_atoms_that_moved_over_0.3_bonds": 0, "moment_added_to_the_cell_muB": 0.0, "charge_correction_eV": 0.37, "atoms": ["Si -0.73 0.69 1.29", "Si 1.73 0.74 0.29", "Si -0.67 -2.04 0.18", "Si -0.27 0.91 -2.04", "C 0.26 -2.35 -1.39", "C 2.57 0.01 -1.24", "C 0.28 -2.44 1.73", "C -0.63 2.59 -1.44", "C 2.48 0.02 1.82", "Si -3.00 0.73 0.24", "C -0.63 2.57 1.62", "Si 2.22 -1.85 -1.33", "C 1.94 2.58 0.19", "C -1.20 -0.02 3.04", "Si 2.21 -1.87 1.76"]}, "in_the_perfect_crystal": {"nearest_atoms": "4 Si at 2.01–2.02 Å from the defect's middle", "ang_off_its_site": 0.0, "host_atoms_that_moved_over_0.3_bonds": 0, "moment_added_to_the_cell_muB": 0.0, "charge_correction_eV": 0.38, "atoms": ["Si -0.95 0.67 -1.64", "Si -0.95 0.67 1.64", "Si 0.00 -2.02 0.00", "Si 1.90 0.67 0.00", "C 2.65 -0.01 -1.54", "C 0.89 -2.50 1.54", "C 0.89 -2.50 -1.54", "C 2.65 -0.01 1.54", "C -0.88 2.51 -1.53", "C -2.66 -0.01 -1.53", "C -0.88 2.51 1.53", "C -2.66 -0.01 1.53", "C 1.76 2.51 0.00", "C -1.78 -2.50 0.00", "C 0.01 -0.01 -3.07", "C 0.01 -0.01 3.07"]}}, "run_times": ["r²SCAN relaxation of the host alone in the dipole's cell, with a search for lower electronic states, in our DFT code (576 atoms): 19 s on one H100.", "a search of a defect's sites and shapes, with the learned potential PET-MAD, 2 runs (576 atoms): 171 to 317 s each on 16 vCPUs (Intel Xeon).", "r²SCAN relaxation of the defect in the dipole's cell, with a search for lower electronic states, in our DFT code, 17 runs (575 atoms): 22 to 76 s each on one H100.", "relaxations with a learned potential, and not DFT, 21 runs (575 atoms): 3 to 14 s each on one shared H100.", "HSE06 single point of the defect in the dipole's cell, with a search for lower electronic states, in our DFT code, 5 runs (575 atoms): 30 to 36 s each on one H100.", "HSE06 single point of the host alone in the dipole's cell, with a search for lower electronic states, in our DFT code (576 atoms): 29 s on one H100.", "r²SCAN relaxation of carriers that the clean core traps, in the dipole's cell, with a search for lower electronic states, in our DFT code, 2 runs (576 atoms): 20 to 21 s each on one H100.", "HSE06 single point of carriers that the clean core traps, in the dipole's cell, with a search for lower electronic states, in our DFT code (576 atoms): 29 s on one H100.", "dielectric-dependent r²SCAN hybrid single point of the defect in the dipole's cell, with a search for lower electronic states, in our DFT code (575 atoms): 43 s on one H100.", "dielectric-dependent r²SCAN hybrid single point of the host alone in the dipole's cell, with a search for lower electronic states, in our DFT code (576 atoms): 43 s on one H100.", "r²SCAN relaxation of the host alone in the perfect supercell, with a search for lower electronic states, in our DFT code (576 atoms): 245 s on 16 vCPUs (AMD EPYC).", "r²SCAN relaxation of the defect in the perfect supercell, with a search for lower electronic states, in our DFT code, 3 runs (575 atoms): 363 to 1,487 s each on 16 vCPUs (AMD EPYC).", "r²SCAN relaxation of the defect in the perfect supercell, with a search for lower electronic states, in our DFT code, 3 runs (575 atoms): 25 to 50 s each on one H100.", "HSE06 single point of the defect in the perfect supercell, with a search for lower electronic states, in our DFT code, 3 runs (575 atoms): 28 to 29 s each on one H100.", "HSE06 single point of the host alone in the perfect supercell, with a search for lower electronic states, in our DFT code (576 atoms): 29 s on one H200.", "dielectric-dependent r²SCAN hybrid single point of the defect in the perfect supercell, with a search for lower electronic states, in our DFT code (575 atoms): 38 s on one H100.", "dielectric-dependent r²SCAN hybrid single point of the host alone in the perfect supercell, with a search for lower electronic states, in our DFT code (576 atoms): 36 s on one H200."]}